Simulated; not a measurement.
{"formula": "BaSnSi3O9", "space_group": "P-6c2", "property": "point defect", "of": {"defect": "Tm on Ba's site"}, "method": {"name": "HSE06 supercell at one k-point, with the atoms held where r²SCAN left them after a search in PBEsol, and corrected for its size, with the 4f electrons of Tm held in the core, as many as Tm³⁺ has", "program": "VASP 6.6.1, with our DFT code for the band gap and the permittivities, and pydefect 0.10.1 for the correction", "known_error": "This sort of defect wasn't checked systematically, but donors' levels deeper than 0.1 eV were 0.3 eV from measured ones on average, and anion vacancies' 0.5 eV; any level at which the 4f shell of Tm gains or loses an electron is missing, and so is any charge that needs one."}, "notes": ["Charges from +1 to −1 were calculated, in a supercell of 84 atoms whose images lie 9.9 Å apart. There, at one mean-value k-point, away from Γ, VASP relaxed twelve defect structures with PBEsol, and then, with r²SCAN, the best at each charge that the defect held. A relaxation stops, often at its first step in the second functional, once it is predicted to gain under 4 meV more in the first or 8 meV in the second, and that gain is counted. One that runs out of steps may have up to 50 meV left. The size correction (after Kumagai and Oba) uses a static permittivity of 7.2 to 8.1 by axis.", "VASP then ran HSE06 on three of the defect's structures and on the perfect cell, with the atoms held. Those are the states that were stable in r²SCAN or might become so, and the hybrid hasn't tested any other charge. The valence-band top is the perfect cell's highest level, moved by r²SCAN's step from its k-point to the true top, and the gap of 5.8 eV is HSE06's by our DFT code. These values leave out spin–orbit coupling, which hardly changes the ground state's gap.", "The 4f electrons of Tm are held in the core, so any band edge, level or trapping that they would bring is left out.", "This Tm has its usual valence at a charge of +1, so at −1 the last electrons may be trapped on the host's atoms beside it. Only the nearest neighbours are listed, so longer bonds may be left out.", "The remaining notes are on the crystal's structure and ground state.", "The gap in r²SCAN is typically 20 to 30% too narrow, by our tests."], "caution": "Some of these results are doubtful; see the notes after them.", "structure": {"cell": {"a": 6.753, "c": 9.888}, "sites": [["Ba", "2a", 0, 0, 0], ["Sn", "2c", "1/3", "2/3", 0], ["Si", "6k", 0.4479, 0.0503, 0.25], ["O", "6k", 0.4173, 0.2774, 0.25], ["O", "12l", 0.0873, 0.41, 0.1144]], "relaxed_in": "r²SCAN", "starting_structure": "a measured one from the Crystallography Open Database"}, "values": {"host_band_gap_eV": 5.8, "stable_charges": [1, -1], "transition_levels": [{"charges": "+1/-1", "above_valence_band_eV": 4.33, "below_conduction_band_eV": 1.47}]}, "ground_state": {"method": "r²SCAN", "program": "our DFT code", "energy_above_hull_meV_per_atom": 0, "magnetic_order": "none"}, "notes_on_the_results": {"notes": ["As the Fermi level rises through the gap, the defect's charge goes from +1 to −1. (+1/−1) lies 4.33 eV above the valence-band top and 1.47 eV below the conduction-band bottom. It takes more than one electron at once (negative U), and there the charge 0 lies 0.34 eV higher.", "Counting from the valence-band top, the study from r²SCAN's energies, in the same gap, has (+1/0) at 3.93 eV; (0/−1) unsettled at 4.78 eV. That study's energy at a charge of 0 isn't plain r²SCAN's, whose self-interaction tends to spread a carrier. The trapped electron's energy is taken from its orbital, as calculated in the same structure without that carrier. Not all of that study's levels are settled.", "At a charge of +1, it has 6 O at 2.41 Å, where Ba had 6 O at 2.77 Å. At a charge of −1, it has 6 O at 2.05 to 2.52 Å, where Ba had 6 O at 2.77 Å, and 2 O atoms have moved 1.1 to 1.2 Å towards the defect's site.", "With self-interaction taken out, the study in r²SCAN traps an electron 1.87 eV from the conduction-band bottom, at a charge of 0. Methods can differ by half an eV or more on such a carrier, even on one structure.", "HSE06 often makes so wide a gap too narrow, by a few tenths of an eV or, in the widest, by over 2 eV, so levels may lie further from one edge or both than is given, and one just inside the true gap may be missed."]}, "run_times": {"this_property": ["Our DFT code, r²SCAN single point (28 atoms, 48 k-points): 6 s on 16 vCPUs (AMD EPYC).", "Our DFT code, HSE06 single point with band energies (28 atoms, 18 k-points, bands at 1 k-point): 85 s on 16 vCPUs (AMD EPYC).", "Our DFT code, r²SCAN single point with band energies (28 atoms, 75 k-points, bands at 4 k-points): 21 s on 4 vCPUs (AMD EPYC).", "Our DFT code, r²SCAN DFPT Γ-point phonons, permittivity and Born charges with their ground state (28 atoms, 48 k-points, further k-points of its own for the field's response): 3.0 min on 4 vCPUs (AMD EPYC 9R45).", "pydefect, finite-size charge corrections, 17 runs: 2 to 4 s each on 4 vCPUs, summing to 45 s.", "Its runs, timed or not, include those on the perfect crystal, and the semilocal search for the defect's structures."]}}